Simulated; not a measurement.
{"formula": "EuRhGe3", "space_group": "I4mm", "property": "magnetic ground state among collinear orders", "method": {"name": "r²SCAN", "program": "dft", "known_error": "On compounds whose moments are Eu's in our tests, it told rightly whether a magnet has a net moment or is an antiferromagnet in 40 of 65, gave a net moment to 25 of the 51 antiferromagnets, and gave moments to all 6 that have no magnetic order. Its competing phases and elements may have used one too. Put on one zero, their energies agreed within 0.13 meV per atom in nine of ten, but about one magnetic run in fifty ended in another state."}, "notes": ["The moments are spins alone, and a site's is that within a sphere whose radius is about 0.4 of its atom's shortest bond.", "r²SCAN puts Eu's filled 4f levels too high, which narrows the gap of a compound of divalent Eu or closes it, and its volume can be 5% too small.", "r²SCAN can choose the wrong magnetic order in a metal."], "caution": "Some of these results are doubtful; see the notes after them.", "structure": {"cell": {"a": 4.408, "c": 10.053}, "sites": [["Eu", "2a", 0, 0, 0], ["Rh", "2a", 0, 0, 0.3462], ["Ge", "2a", 0, 0, 0.5842], ["Ge", "4b", 0, 0.5, 0.2424]], "relaxed_in": "r²SCAN", "starting_structure": "a calculated one from the Materials Project"}, "values": {"magnetic_order": "antiferromagnetic", "kind_of_order_is_decided_in_this_method": true, "net_moment_μB_per_formula_unit": 0.0, "site_moments_μB": {"Eu": [6.76, -6.76]}, "list_of_orders": [{"order": "the ground state's order (spins opposed in half of the Eu–Eu pairs at 4.41 Å and half at 5.91 Å)", "energy_meV_per_magnetic_atom": -10.4}, {"order": "spins opposed in all of the Eu–Eu pairs at 4.41 Å and half at 5.91 Å", "energy_meV_per_magnetic_atom": -9.7}, {"order": "spins opposed in none of the Eu–Eu pairs at 4.41 Å and all at 5.91 Å", "energy_meV_per_magnetic_atom": -8.4}, {"order": "parallel spins", "energy_meV_per_magnetic_atom": 0}]}, "measured": ["The measured magnetic order is antiferromagnetic, by susceptibility and heat capacity, on a single crystal, at low temperature (Bednarchuk and Kaczorowski, Acta Physica Polonica A, 2015).", "A real order can be non-collinear, or repeat over a longer distance than any of the few arrangements that are calculated."], "ground_state": {"method": "r²SCAN", "program": "dft", "energy_above_hull_meV_per_atom": 0}, "notes_on_the_results": {"notes": ["By their coarse meshes of k-points, the list's energies can be several meV off.", "Spins are opposed in half of the Eu–Eu pairs at 4.41 Å and in half at 5.91 Å. The spins form alternating (101) layers, 4.0 Å apart.", "This is the lowest state found from four collinear starts. The list's distances and energies, per Eu, are from rougher runs with fewer k-points, on the structure relaxed from parallel spins. With the full k-points, and relaxed only where that promised a gain, this state lies 7.3 meV per Eu below parallel spins. Relaxing this order promised next to no gain, so its structure is the one to which the parallel start relaxed."]}}